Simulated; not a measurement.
{"material": "monolayer PdSe₂ on Au(110)", "family": "contacts to monolayer semiconductors", "design": {"channel": "PdSe2", "contact": "Au", "face": "(110)"}, "system": "monolayer PdSe₂ on Au(110)", "channel": "PdSe₂", "contact": "Au", "contact_structure": "fcc", "contact_face": "(110)", "method": "One unstrained sheet on a slab of the contact, relaxed in r²SCAN+rVV10 by our DFT code, with 0.1 eV of Gaussian smearing, from a structure that the learned potential PET-MAD had chosen and relaxed. The free sheet's HSE06 band edges, with spin–orbit shifts from r²SCAN in VASP, are placed by the electrostatic potential at the sheet's innermost atoms. The values are the cells' weighted mean.", "check_against_measurements": {"summary": "Against published spectra of 18 monolayers on clean conductors (such as those of Bruix et al.), hole barriers were 0.20 eV off (root mean square, and 0.64 at worst), and the change from one channel to another 0.13 eV off, while three monolayer transistors' electron barriers (Xing et al. and Liu et al.) were 0.16 to 0.63 eV under the calculated ones. The change from one contact to another is much less sure: in those spectra it was 0.23 eV off, no better than predicting no change (0.20), and in devices, mostly of thicker flakes that were calculated as one sheet, it was 0.34 eV off against 0.42, a gain that rests on one laboratory's series, with only 5 of 14 large calculated changes measured at half their size or more. One more measured contact gave no result, as its relaxation didn't settle. A later comparison, with one spectrum each of MoSSe, WSSe, PtTe₂, phosphorene, arsenene and PbI₂ (such as that of Sakano et al.), was worse: their hole barriers were 0.38 eV off (0.73 for phosphorene), and a change of channel 0.41 eV, against 0.73 for predicting none. Beyond those, only the dichalcogenides of Mo and W, PtSe₂, InSe and GaSe were compared. The other properties, the metallic compounds and most of the other contacts weren't.", "properties": {"electron barrier": {"bar": "missed, with an error of 0.23 eV in a change of contact in spectra, against 0.20 for predicting no change, though it met the bar in devices and, over all the spectra, for a change of channel", "least_change_taken_as_resolved": "0.45 eV"}, "hole barrier": {"bar": "missed, with an error of 0.23 eV in a change of contact in spectra, against 0.20 for predicting no change, though it met the bar in devices and, over all the spectra, for a change of channel", "least_change_taken_as_resolved": "0.45 eV"}}, "failed": {"a barrier's change between two contacts, against spectra": "an error in a change of 0.23 eV, against a bar of 0.40 and 0.20 for predicting no change, though it beat that against devices"}}, "limits": "This is an ideal, clean and static contact to an undoped sheet, unlike a metal that is evaporated straight onto one. The free sheet's edges are moved rigidly, which leaves out the contact's screening of the gap and the mixing of their states. Barriers read from transistors can be far lower. Only pure Fe, Co and Ni have spin, and no charge density wave is looked for, though a contact's free top layer can relax into one. The sheet can shift one thin slab's work function by up to about 0.3 eV.", "caution": "Some of these results are doubtful; see the notes after them.", "definitions": "The electron barrier is the sheet's conduction edge less the Fermi level, and the hole barrier the Fermi level less its valence edge. The spacing is between the two facing planes of atoms. The work of separation parts the two without letting either relax.", "free_sheet": {"structure": "pentagonal", "lattice_A": [5.642, 5.847], "ionisation_energy_eV": 5.971, "electron_affinity_eV": 3.726}, "values": {"electron_barrier_eV": 0.826, "hole_barrier_eV": 1.419, "work_function_of_slab_underside_eV": 5.002, "vacuum_level_change_on_adding_sheet_eV": -0.26, "rigid_work_of_separation_J_per_m2": 1.01, "spacing_between_outer_planes_A": 2.083}, "cells": [{"contact_thickness": "6 planes", "contact_strains": [0.036, -0.0259], "area_A2": 131.93, "weight": 0.5, "values": {"electron_barrier_eV": 0.809, "hole_barrier_eV": 1.436, "work_function_of_slab_underside_eV": 4.956, "vacuum_level_change_on_adding_sheet_eV": -0.245, "rigid_work_of_separation_J_per_m2": 1.021, "spacing_between_outer_planes_A": 2.092}, "largest_force_eV_per_A": 0.015, "structure_from_learned_potential": {"cell_A": [[0.0, 11.693, 0.0], [-11.283, -5.847, 0.0], [0.0, 0.0, 25.017]], "symbols": ["Se", "Se", "Pd", "Pd", "Se", "Se", "Se", "Se", "Pd", "Pd", "Se", "Se", "Se", "Se", "Pd", "Pd", "Se", "Se", "Se", "Se", "Pd", "Pd", "Se", "Se", "Au", "Au", "Au", "Au", "Au", "Au", "Au", "Au", "Au", "Au", "Au", "Au", "Au", "Au", "Au", "Au", "Au", "Au", "Au", "Au", "Au", "Au", "Au", "Au", "Au", "Au", "Au", "Au", "Au", "Au", "Au", "Au", "Au", "Au", "Au", "Au", "Au", "Au", "Au", "Au", "Au", "Au", "Au", "Au", "Au", "Au", "Au", "Au", "Au", "Au", "Au", "Au", "Au", "Au", "Au", "Au", "Au", "Au", "Au", "Au", "Au", "Au", "Au", "Au", "Au", "Au"], "positions_A": [[-9.642, 5.274, 17.938], [-8.017, 8.281, 18.017], [-7.466, 6.048, 17.166], [-4.548, 9.01, 17.044], [-6.853, 9.63, 16.368], [-5.277, 6.785, 16.478], [-9.65, 11.204, 17.962], [-8.029, 14.135, 17.881], [-7.477, 11.907, 17.077], [-4.547, 14.834, 16.92], [-6.836, 15.496, 16.284], [-5.23, 12.533, 16.386], [-3.92, 5.301, 17.788], [-2.341, 8.249, 17.848], [-1.775, 6.05, 16.892], [1.075, 8.97, 16.938], [-1.215, 9.694, 16.281], [0.501, 6.686, 16.236], [-3.99, 11.204, 17.974], [-2.373, 14.173, 17.899], [-1.821, 11.925, 17.148], [1.116, 14.844, 17.045], [-1.117, 15.445, 16.23], [0.415, 12.579, 16.49], [-0.001, -0.008, 14.14], [-2.087, 2.128, 14.244], [-5.149, -0.559, 14.203], [-8.206, -3.185, 14.29], [-1.268, 6.918, 14.161], [-4.126, 4.198, 14.218], [-7.344, 1.552, 14.252], [-10.227, -1.114, 14.287], [-3.183, 9.057, 14.29], [-6.214, 6.317, 14.152], [-9.321, 3.688, 14.23], [-8.703, 6.119, 12.883], [-10.715, -3.424, 12.847], [-2.575, -0.238, 12.877], [-5.641, 8.787, 12.842], [-9.825, 1.308, 12.837], [-1.543, 4.504, 12.814], [-4.642, 1.853, 12.833], [-7.729, -0.788, 12.833], [-0.559, 9.298, 12.831], [-3.665, 6.637, 12.829], [-6.711, 3.93, 12.833], [-6.154, 6.378, 11.319], [-8.206, -3.189, 11.319], [-11.283, 5.847, 11.319], [-3.077, 9.036, 11.319], [-7.18, 1.594, 11.319], [-10.257, -1.063, 11.319], [-2.052, 2.126, 11.319], [-5.129, -0.532, 11.319], [-9.232, 3.72, 11.319], [-1.026, 6.91, 11.319], [-4.103, 4.252, 11.319], [-3.59, 6.644, 9.866], [-5.642, 8.77, 9.866], [-8.719, 6.112, 9.866], [-0.513, 9.301, 9.866], [-4.616, 1.86, 9.866], [-7.693, -0.797, 9.866], [-10.77, -3.455, 9.866], [-2.564, -0.266, 9.866], [-6.667, 3.986, 9.866], [-9.744, 1.329, 9.866], [-1.539, 4.518, 9.866], [-1.026, 6.91, 8.291], [-3.077, 9.036, 8.291], [-6.154, 6.378, 8.291], [-9.232, 3.72, 8.291], [-2.052, 2.126, 8.291], [-5.129, -0.532, 8.291], [-8.206, -3.189, 8.291], [0.0, 0.0, 8.291], [-4.103, 4.252, 8.291], [-7.18, 1.594, 8.291], [-10.257, -1.063, 8.291], [-9.744, 1.329, 7.0], [-0.513, 9.301, 7.0], [-3.59, 6.644, 7.0], [-6.667, 3.986, 7.0], [-10.77, -3.455, 7.0], [-2.564, -0.266, 7.0], [-5.642, 8.77, 7.0], [-8.719, 6.112, 7.0], [-1.539, 4.518, 7.0], [-4.616, 1.86, 7.0], [-7.693, -0.797, 7.0]]}, "structure_after_dft": {"cell_A": [[0.0, 11.693, 0.0], [-11.283, -5.847, 0.0], [0.0, 0.0, 25.017]], "symbols": ["Se", "Se", "Pd", "Pd", "Se", "Se", "Se", "Se", "Pd", "Pd", "Se", "Se", "Se", "Se", "Pd", "Pd", "Se", "Se", "Se", "Se", "Pd", "Pd", "Se", "Se", "Au", "Au", "Au", "Au", "Au", "Au", "Au", "Au", "Au", "Au", "Au", "Au", "Au", "Au", "Au", "Au", "Au", "Au", "Au", "Au", "Au", "Au", "Au", "Au", "Au", "Au", "Au", "Au", "Au", "Au", "Au", "Au", "Au", "Au", "Au", "Au", "Au", "Au", "Au", "Au", "Au", "Au", "Au", "Au", "Au", "Au", "Au", "Au", "Au", "Au", "Au", "Au", "Au", "Au", "Au", "Au", "Au", "Au", "Au", "Au", "Au", "Au", "Au", "Au", "Au", "Au"], "positions_A": [[-9.537, 5.344, 17.843], [-7.978, 8.326, 17.887], [-7.374, 6.12, 17.012], [-4.497, 9.074, 16.94], [-6.776, 9.696, 16.239], [-5.136, 6.823, 16.365], [-9.552, 11.233, 17.841], [-8.014, 14.158, 17.744], [-7.411, 11.972, 16.903], [-4.484, 14.906, 16.885], [-6.744, 15.57, 16.204], [-5.126, 12.611, 16.3], [-3.846, 5.356, 17.826], [-2.326, 8.285, 17.798], [-1.729, 6.102, 16.849], [1.111, 9.056, 16.823], [-1.186, 9.762, 16.244], [0.528, 6.781, 16.115], [-3.949, 11.248, 17.935], [-2.336, 14.202, 17.891], [-1.775, 11.979, 17.101], [1.171, 14.903, 16.901], [-1.097, 15.498, 16.184], [0.46, 12.628, 16.414], [0.031, -0.013, 14.093], [-2.095, 2.146, 14.198], [-5.102, -0.554, 14.141], [-8.199, -3.188, 14.228], [-1.25, 6.94, 14.133], [-4.106, 4.24, 14.168], [-7.339, 1.571, 14.18], [-10.208, -1.132, 14.216], [-3.15, 9.078, 14.224], [-6.252, 6.356, 14.105], [-9.281, 3.705, 14.146], [-8.713, 6.126, 12.828], [-10.751, -3.427, 12.816], [-2.555, -0.223, 12.844], [-5.639, 8.788, 12.812], [-9.836, 1.301, 12.834], [-1.549, 4.517, 12.808], [-4.648, 1.872, 12.831], [-7.713, -0.789, 12.819], [-0.552, 9.296, 12.81], [-3.665, 6.648, 12.824], [-6.694, 3.939, 12.815], [-6.154, 6.378, 11.318], [-8.206, -3.189, 11.318], [-11.283, 5.847, 11.318], [-3.077, 9.036, 11.318], [-7.18, 1.594, 11.318], [-10.257, -1.063, 11.318], [-2.052, 2.126, 11.318], [-5.129, -0.532, 11.318], [-9.232, 3.72, 11.318], [-1.026, 6.91, 11.318], [-4.103, 4.252, 11.318], [-3.59, 6.644, 9.923], [-5.642, 8.77, 9.923], [-8.719, 6.112, 9.923], [-0.513, 9.301, 9.923], [-4.616, 1.86, 9.923], [-7.693, -0.797, 9.923], [-10.77, -3.455, 9.923], [-2.564, -0.266, 9.923], [-6.667, 3.986, 9.923], [-9.744, 1.329, 9.923], [-1.539, 4.518, 9.923], [-1.026, 6.91, 8.378], [-3.077, 9.036, 8.378], [-6.154, 6.378, 8.378], [-9.232, 3.72, 8.378], [-2.052, 2.126, 8.378], [-5.129, -0.532, 8.378], [-8.206, -3.189, 8.378], [0.0, 0.0, 8.378], [-4.103, 4.252, 8.378], [-7.18, 1.594, 8.378], [-10.257, -1.063, 8.378], [-9.744, 1.329, 7.103], [-0.513, 9.301, 7.103], [-3.59, 6.644, 7.103], [-6.667, 3.986, 7.103], [-10.77, -3.455, 7.103], [-2.564, -0.266, 7.103], [-5.642, 8.77, 7.103], [-8.719, 6.112, 7.103], [-1.539, 4.518, 7.103], [-4.616, 1.86, 7.103], [-7.693, -0.797, 7.103]]}}, {"contact_thickness": "7 planes", "contact_strains": [0.036, -0.0259], "area_A2": 131.93, "weight": 0.5, "values": {"electron_barrier_eV": 0.843, "hole_barrier_eV": 1.402, "work_function_of_slab_underside_eV": 5.047, "vacuum_level_change_on_adding_sheet_eV": -0.274, "rigid_work_of_separation_J_per_m2": 0.999, "spacing_between_outer_planes_A": 2.074}, "largest_force_eV_per_A": 0.031, "structure_from_learned_potential": {"cell_A": [[0.0, 11.693, 0.0], [-11.283, -5.847, 0.0], [0.0, 0.0, 26.488]], "symbols": ["Se", "Se", "Pd", "Pd", "Se", "Se", "Se", "Se", "Pd", "Pd", "Se", "Se", "Se", "Se", "Pd", "Pd", "Se", "Se", "Se", "Se", "Pd", "Pd", "Se", "Se", "Au", "Au", "Au", "Au", "Au", "Au", "Au", "Au", "Au", "Au", "Au", "Au", "Au", "Au", "Au", "Au", "Au", "Au", "Au", "Au", "Au", "Au", "Au", "Au", "Au", "Au", "Au", "Au", "Au", "Au", "Au", "Au", "Au", "Au", "Au", "Au", "Au", "Au", "Au", "Au", "Au", "Au", "Au", "Au", "Au", "Au", "Au", "Au", "Au", "Au", "Au", "Au", "Au", "Au", "Au", "Au", "Au", "Au", "Au", "Au", "Au", "Au", "Au", "Au", "Au", "Au", "Au", "Au", "Au", "Au", "Au", "Au", "Au", "Au", "Au", "Au", "Au"], "positions_A": [[-16.246, 6.381, 19.24], [-14.673, 9.33, 19.304], [-14.101, 7.133, 18.348], [-11.252, 10.054, 18.411], [-13.541, 10.777, 17.745], [-11.821, 7.771, 17.704], [-16.322, 12.286, 19.429], [-14.704, 15.255, 19.353], [-14.15, 13.008, 18.605], [-11.213, 15.926, 18.51], [-13.441, 16.526, 17.687], [-11.911, 13.657, 17.956], [-10.696, 6.437, 19.429], [-9.074, 9.365, 19.347], [-8.526, 7.14, 18.532], [-5.596, 10.069, 18.374], [-7.89, 10.737, 17.755], [-6.28, 7.768, 17.837], [-10.693, 12.205, 19.419], [-9.065, 15.213, 19.488], [-8.516, 12.977, 18.65], [-5.596, 15.938, 18.497], [-7.903, 16.554, 17.827], [-6.333, 13.712, 17.946], [0.028, -0.04, 15.745], [-2.28, 2.133, 15.618], [-5.158, -0.592, 15.677], [-8.37, -3.235, 15.711], [-1.017, 6.903, 15.607], [-4.196, 4.271, 15.749], [-7.227, 1.534, 15.615], [-10.34, -1.093, 15.699], [-3.111, 9.038, 15.704], [-6.172, 6.342, 15.669], [-9.228, 3.734, 15.744], [-8.752, 6.12, 14.289], [-10.846, -3.47, 14.299], [-2.57, -0.281, 14.275], [-5.671, 8.756, 14.298], [-9.724, 1.338, 14.352], [-1.577, 4.518, 14.294], [-4.683, 1.851, 14.296], [-7.737, -0.853, 14.298], [-0.461, 9.333, 14.315], [-3.598, 6.671, 14.345], [-6.66, 4.0, 14.305], [-6.154, 6.378, 12.798], [-8.206, -3.189, 12.798], [-11.283, 5.847, 12.798], [-3.077, 9.036, 12.798], [-7.18, 1.594, 12.798], [-10.257, -1.063, 12.798], [-2.052, 2.126, 12.798], [-5.129, -0.532, 12.798], [-9.232, 3.72, 12.798], [-1.026, 6.91, 12.798], [-4.103, 4.252, 12.798], [-3.59, 6.644, 11.298], [-5.642, 8.77, 11.298], [-8.719, 6.112, 11.298], [-0.513, 9.301, 11.298], [-4.616, 1.86, 11.298], [-7.693, -0.797, 11.298], [-10.77, -3.455, 11.298], [-2.564, -0.266, 11.298], [-6.667, 3.986, 11.298], [-9.744, 1.329, 11.298], [-1.539, 4.518, 11.298], [-1.026, 6.91, 9.867], [-3.077, 9.036, 9.867], [-6.154, 6.378, 9.867], [-9.232, 3.72, 9.867], [-2.052, 2.126, 9.867], [-5.129, -0.532, 9.867], [-8.206, -3.189, 9.867], [0.0, 0.0, 9.867], [-4.103, 4.252, 9.867], [-7.18, 1.594, 9.867], [-10.257, -1.063, 9.867], [-9.744, 1.329, 8.272], [-0.513, 9.301, 8.272], [-3.59, 6.644, 8.272], [-6.667, 3.986, 8.272], [-10.77, -3.455, 8.272], [-2.564, -0.266, 8.272], [-5.642, 8.77, 8.272], [-8.719, 6.112, 8.272], [-1.539, 4.518, 8.272], [-4.616, 1.86, 8.272], [-7.693, -0.797, 8.272], [-7.18, 1.594, 7.0], [-9.232, 3.72, 7.0], [-1.026, 6.91, 7.0], [-4.103, 4.252, 7.0], [-8.206, -3.189, 7.0], [-11.283, 5.847, 7.0], [-3.077, 9.036, 7.0], [-6.154, 6.378, 7.0], [-10.257, -1.063, 7.0], [-2.052, 2.126, 7.0], [-5.129, -0.532, 7.0]]}, "structure_after_dft": {"cell_A": [[0.0, 11.693, 0.0], [-11.283, -5.847, 0.0], [0.0, 0.0, 26.488]], "symbols": ["Se", "Se", "Pd", "Pd", "Se", "Se", "Se", "Se", "Pd", "Pd", "Se", "Se", "Se", "Se", "Pd", "Pd", "Se", "Se", "Se", "Se", "Pd", "Pd", "Se", "Se", "Au", "Au", "Au", "Au", "Au", "Au", "Au", "Au", "Au", "Au", "Au", "Au", "Au", "Au", "Au", "Au", "Au", "Au", "Au", "Au", "Au", "Au", "Au", "Au", "Au", "Au", "Au", "Au", "Au", "Au", "Au", "Au", "Au", "Au", "Au", "Au", "Au", "Au", "Au", "Au", "Au", "Au", "Au", "Au", "Au", "Au", "Au", "Au", "Au", "Au", "Au", "Au", "Au", "Au", "Au", "Au", "Au", "Au", "Au", "Au", "Au", "Au", "Au", "Au", "Au", "Au", "Au", "Au", "Au", "Au", "Au", "Au", "Au", "Au", "Au", "Au", "Au"], "positions_A": [[-16.003, 6.632, 19.314], [-14.488, 9.558, 19.298], [-13.864, 7.375, 18.376], [-11.015, 10.317, 18.369], [-13.291, 11.0, 17.723], [-11.618, 8.064, 17.635], [-16.065, 12.518, 19.333], [-14.459, 15.447, 19.328], [-13.889, 13.247, 18.487], [-10.971, 16.17, 18.33], [-13.257, 16.792, 17.639], [-11.627, 13.882, 17.825], [-10.402, 6.661, 19.258], [-8.839, 9.57, 19.249], [-8.244, 7.393, 18.359], [-5.344, 10.32, 18.383], [-7.607, 10.985, 17.695], [-5.962, 8.036, 17.732], [-10.379, 12.478, 19.33], [-8.851, 15.424, 19.341], [-8.22, 13.23, 18.467], [-5.351, 16.175, 18.379], [-7.63, 16.812, 17.667], [-5.964, 13.911, 17.781], [0.068, -0.05, 15.659], [-2.221, 2.158, 15.61], [-5.084, -0.565, 15.63], [-8.314, -3.196, 15.641], [-1.019, 6.891, 15.583], [-4.148, 4.28, 15.676], [-7.293, 1.61, 15.599], [-10.271, -1.061, 15.619], [-3.072, 9.025, 15.68], [-6.106, 6.343, 15.618], [-9.226, 3.74, 15.707], [-8.724, 6.122, 14.265], [-10.823, -3.473, 14.27], [-2.562, -0.274, 14.257], [-5.651, 8.771, 14.26], [-9.745, 1.349, 14.278], [-1.556, 4.511, 14.252], [-4.669, 1.853, 14.279], [-7.692, -0.825, 14.264], [-0.493, 9.32, 14.25], [-3.579, 6.671, 14.284], [-6.666, 4.001, 14.243], [-6.154, 6.378, 12.795], [-8.206, -3.189, 12.795], [-11.283, 5.847, 12.795], [-3.077, 9.036, 12.795], [-7.18, 1.594, 12.795], [-10.257, -1.063, 12.795], [-2.052, 2.126, 12.795], [-5.129, -0.532, 12.795], [-9.232, 3.72, 12.795], [-1.026, 6.91, 12.795], [-4.103, 4.252, 12.795], [-3.59, 6.644, 11.328], [-5.642, 8.77, 11.328], [-8.719, 6.112, 11.328], [-0.513, 9.301, 11.328], [-4.616, 1.86, 11.328], [-7.693, -0.797, 11.328], [-10.77, -3.455, 11.328], [-2.564, -0.266, 11.328], [-6.667, 3.986, 11.328], [-9.744, 1.329, 11.328], [-1.539, 4.518, 11.328], [-1.026, 6.91, 9.927], [-3.077, 9.036, 9.927], [-6.154, 6.378, 9.927], [-9.232, 3.72, 9.927], [-2.052, 2.126, 9.927], [-5.129, -0.532, 9.927], [-8.206, -3.189, 9.927], [0.0, 0.0, 9.927], [-4.103, 4.252, 9.927], [-7.18, 1.594, 9.927], [-10.257, -1.063, 9.927], [-9.744, 1.329, 8.371], [-0.513, 9.301, 8.371], [-3.59, 6.644, 8.371], [-6.667, 3.986, 8.371], [-10.77, -3.455, 8.371], [-2.564, -0.266, 8.371], [-5.642, 8.77, 8.371], [-8.719, 6.112, 8.371], [-1.539, 4.518, 8.371], [-4.616, 1.86, 8.371], [-7.693, -0.797, 8.371], [-7.18, 1.594, 7.1], [-9.232, 3.72, 7.1], [-1.026, 6.91, 7.1], [-4.103, 4.252, 7.1], [-8.206, -3.189, 7.1], [-11.283, 5.847, 7.1], [-3.077, 9.036, 7.1], [-6.154, 6.378, 7.1], [-10.257, -1.063, 7.1], [-2.052, 2.126, 7.1], [-5.129, -0.532, 7.1]]}}], "notes_on_the_results": {"notes": ["the sheet is chemically bound, by over 1 J/m², so mixed states may lie in its gap, and the barriers only say where the free sheet's edges would lie"]}, "run_times": ["starting structure from the learned potential PET-MAD, 2 runs (90 to 101 atoms): 63 to 92 s each on 16 vCPUs (AMD EPYC).", "r²SCAN+rVV10 relaxation in our DFT code (90 atoms): 1,946 s on 16 vCPUs (AMD EPYC).", "r²SCAN+rVV10 single point in our DFT code, 2 runs (90 to 101 atoms): 147 to 334 s each on 60 vCPUs (AMD EPYC, Intel Xeon).", "r²SCAN+rVV10 single points on the whole and its two parts in our DFT code (90 atoms): 379 s on 16 vCPUs (AMD EPYC).", "r²SCAN+rVV10 relaxation in our DFT code (101 atoms): 805 s on 60 vCPUs (AMD EPYC).", "r²SCAN+rVV10 single points on the whole and its two parts in our DFT code (101 atoms): 310 s on 60 vCPUs (AMD EPYC)."]}